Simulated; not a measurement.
{"formula": "Sn4As3Se", "space_group": "Cmmm", "property": "Mössbauer parameters", "of": {"nucleus": "119Sn"}, "method": {"name": "r²SCAN+rVV10", "program": "dft", "known_error": "In our tests its isomer shifts missed 27 measured ones by 0.12 mm/s on average, and its splittings were typically a quarter off, and too large for tin(II)."}, "notes": ["The parameters are for atoms at rest. Velocities are for the γ ray of 23.87 keV. The splitting has the sign of eQVzz, for the excited level's tabulated quadrupole moment Q of −132 mb (Stone, IAEA, INDC(NDS)-0833, 2021). A site's number counts its element's sites in the structure's order.", "The isomer shift is against CaSnO₃ or SnO₂, from the density at the nucleus by a straight line that is fitted to the measured shifts of 27 sites. How well it ranks similar crystals hasn't been tested.", "Spin–orbit coupling is left out, which can move the gradients at and beside Sn. In our tests it moved some heavy elements' by next to nothing, and Bi's in Bi₂Se₃ by over half."], "values": {"sites": {"Sn1": {"isomer_shift_mm_per_s": 2.85, "quadrupole_splitting_mm_per_s": 0.42, "Vzz_1e21_V_per_m2": -4.98, "asymmetry": 0.25, "Vzz_axis": "along b (towards a neighbouring As)"}, "Sn2": {"isomer_shift_mm_per_s": 2.67, "quadrupole_splitting_mm_per_s": -0.53, "Vzz_1e21_V_per_m2": 6.35, "asymmetry": 0.0, "Vzz_axis": "along b (along its bonds to As and Se)"}}, "mean_isomer_shift_mm_per_s": 2.76}, "structure": {"cell": {"a": 8.165, "b": 11.618, "c": 4.072}, "sites": [["Sn", "4g", 0.2585, 0, 0], ["Sn", "4j", 0, 0.2555, 0.5], ["As", "2c", 0.5, 0, 0.5], ["As", "4e", 0.25, 0.25, 0], ["Se", "2d", 0, 0, 0.5]], "relaxed_in": "r²SCAN+rVV10", "starting_structure": "a calculated one from the Alexandria database"}, "ground_state": {"method": "r²SCAN+rVV10", "program": "dft", "energy_above_hull_meV_per_atom": 35, "magnetic_order": "none"}, "notes_on_the_results": {"notes": ["At Sn1, a coarser mesh of k-points changes the quadrupole splitting by 0.03 mm/s.", "By Löwdin's projections, Sn1's valence shell holds 1.66 s and 2.01 p electrons, of which the p orbital along the axis of Vzz holds 0.70 electrons, and the two across it 0.65 each on average; Sn2's valence shell holds 1.60 s and 2.06 p electrons, of which the p orbital along the axis of Vzz holds 0.65 electrons, and the two across it 0.71 each on average. These counts move charge from anions to cations, so they compare only between sites with like neighbours, and to about 0.03 electron. In our tests an imbalance of under 0.2 electron followed the gradient poorly. In a few test crystals an s electron was worth about +3.6 mm/s of shift, and a p electron −0.4."]}, "run_times": {"this_property": ["r²SCAN+rVV10 single point with electric field gradients, 2 runs (8 atoms): 13 s (960 k-points) and 30 s (2,000 k-points) on 16 vCPUs (Intel Xeon).", "r²SCAN+rVV10 single point (8 atoms, 432 k-points): 63 s on 4 vCPUs (Intel Xeon).", "Together these used 16 vCPU-minutes."]}}